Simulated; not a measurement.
{"formula": "Sr3Pd2Ag2Ge4", "space_group": "Immm", "property": "surface energy and work function", "of": {"face": "(1 0 0)", "termination": "Sr3Pd2Ag2Ge4, with Sr3Pd2Ag2Ge4 at 2.23 Å beneath it as cut"}, "method": {"name": "r²SCAN on a slab", "program": "dft", "known_error": "In our r²SCAN tests, work functions were 0.2 eV too low on average and up to 0.7 (37 faces of 16 crystals), and five elements' mean surface energies within 21% of measurement; compounds' are untested."}, "notes": ["The surface stress is rough: in our test on one face of a metal, it went from 0.8 to 1.9 N/m with the mesh and the thickness.", "The cut breaks 17.6 Sr–Ge (3.39 to 3.45 Å), 10.6 Sr–Ag (3.36 to 3.42 Å), 3.5 Pd–Ge (2.51 Å) and 3.5 Sr–Pd (3.37 Å) bonds per nm², for the two new faces together.", "The slab is bare and stoichiometric. A learned potential (PET-OMat) chose its cut and starting positions, from which r²SCAN relaxed it. A reconstruction may have been missed, and no other thickness was tried."], "values": {"surface_energy_J_per_m2": 0.93, "work_function_eV": 3.64, "tensile_surface_stress_averaged_over_directions_N_per_m": 0.3, "outer_atoms_move_out_from_slab_middle_A": {"Sr": {"least": -0.2, "greatest": -0.09}, "Ag": 0.11, "Ge": 0.05, "Pd": -0.28}}, "structure": {"cell": {"a": 4.467, "b": 4.508, "c": 25.143}, "sites": [["Sr", "2a", 0, 0, 0], ["Sr", "4j", 0.5, 0, 0.35], ["Pd", "4i", 0, 0, 0.2494], ["Ag", "4j", 0.5, 0, 0.0997], ["Ge", "4i", 0, 0, 0.4513], ["Ge", "4j", 0.5, 0, 0.2039]], "relaxed_in": "r²SCAN", "starting_structure": "a calculated one from the Open Quantum Materials Database", "slab": {"atoms": 55, "thickness_A": 11.2, "surface_cell": {"a": 4.51, "b": 25.14, "gamma": 90.0}}}, "ground_state": {"method": "r²SCAN", "program": "dft", "energy_above_hull_meV_per_atom": 28, "magnetic_order": "none"}, "run_times": {"this_property": ["The learned potential PET-OMat, first guess at the structure, which DFT may not use (11 atoms): 11 s on 4 vCPUs (AMD EPYC).", "The learned potential PET-OMat, screening and relaxations of candidate slabs, 3 runs (at most 112 atoms): from 44 s (1 face) to 8.0 min (15 faces) on 16 vCPUs, summing to 9.7 min.", "r²SCAN relaxation in a fixed cell, 3 runs (cell with vacuum): from 57 s (44 atoms, 18 k-points, 5 steps) to 2.1 min (55 atoms, 18 k-points, 6 steps) on 16 vCPUs, summing to 4.5 min.", "r²SCAN single point, 6 runs: from 27 s (11 atoms, 1,080 k-points) to 82 s (55 atoms, 39 k-points, cell with vacuum) on 16 vCPUs, summing to 5.8 min.", "Together these used 5.3 vCPU-hours.", "These runs were for 3 cuts of its faces together."]}}